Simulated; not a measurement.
{"formula": "Ga4AsP3", "space_group": "P-43m", "property": "point defect", "of": {"defect": "As on P's site"}, "method": {"name": "r²SCAN supercell at one k-point, searched from several starting structures in PBEsol, corrected for its size, and set against HSE06's band edges", "program": "VASP 6.6.1, with our DFT code for the band edges and the permittivity, and pydefect 0.10.1 for the correction", "known_error": "This sort of defect wasn't checked systematically, but donors' levels deeper than 0.1 eV were 0.4 eV from measured ones on average, and anion vacancies' 0.6 eV; formation energies were 0.5 eV off for Schottky and Frenkel pairs, nearly all in halides, and a like calculation of neutral oxygen vacancies was 0.8 eV off."}, "notes": ["Charges from +2 to −2 were calculated, in a supercell of 48 atoms whose images lie 9.5 Å apart. There, at one mean-value k-point, away from Γ, VASP relaxed twelve defect structures with PBEsol, and then, with r²SCAN, the best at each charge that the defect held. A relaxation stops, often at its first step in the second functional, once it is predicted to gain under 4 meV more in the first or 8 meV in the second, and that gain is counted. One that runs out of steps may have up to 50 meV left. The size correction (after Kumagai and Oba) uses a static permittivity of 11.8.", "An electron that might trap itself beside it wasn't sought. Only the nearest neighbours are listed, so longer bonds may be left out.", "The remaining notes are on the crystal's structure and ground state.", "The gap in r²SCAN is typically 20 to 30% too narrow, by our tests."], "caution": "Some of these results are doubtful; see the notes after them.", "structure": {"cell": {"a": 5.505}, "sites": [["Ga", "4e", 0.2542, 0.2542, 0.2542], ["As", "1a", 0, 0, 0], ["P", "3c", 0, 0.5, 0.5]], "relaxed_in": "r²SCAN", "starting_structure": "an ordered model of a disordered alloy, made by putting other elements into a structure from the Materials Project or the Crystallography Open Database and relaxing it with the learned potential PET-OMat"}, "values": {"host_band_gap_eV": 1.94, "stable_charges": [0], "transition_levels": [], "formation_energy_with_fermi_level_at_valence_band_top_eV": {"0": -0.01}, "formation_energy_with_fermi_level_in_mid_gap_eV": -0.01, "growth_for_these_energies": {"favours_the_defect": "most", "chemical_potentials_from_elements_at_0_K_eV": {"As": 0.0, "P": -0.14}, "in_equilibrium_with": ["the phases into which the crystal would decompose, in its place", "solid GaAs from the Materials Project"]}}, "ground_state": {"method": "r²SCAN", "program": "our DFT code", "energy_above_hull_meV_per_atom": 6, "magnetic_order": "none"}, "notes_on_the_results": {"notes": ["Aligned by the mean electrostatic potential, HSE06's valence-band top lies 0.23 eV below r²SCAN's, and its conduction-band bottom 0.14 eV above r²SCAN's, whose gap is 1.58 eV with the supercell's settings. Unless it is said below, a deep level stays put while those edges move, so its depth changes by that edge's shift.", "The defect is neutral at every Fermi level, with no level in the gap.", "At a charge of 0, it has 4 Ga at 2.43 Å, where P had 4 Ga at 2.37 Å.", "These energies put the crystal 6 meV per atom above its competing phases of other formulas, which is within the functional's error, so it is taken as level with them, which narrows the chemical potentials' range or fixes them.", "With the Fermi level at the valence-band top, the formation energy is 2.31 eV at a charge of +2. By these runs that charge is never stable, and in a larger cell the defect may not keep it.", "When neutral it costs about nothing, so it mixes freely with the host."]}, "run_times": {"this_property": ["Our DFT code, r²SCAN single point (8 atoms, 54 k-points): 8 s on 4 vCPUs (AMD EPYC).", "Our DFT code, HSE06 single point with band energies (8 atoms, 54 k-points, bands at 1 k-point): 14 s on 16 vCPUs (AMD EPYC).", "Our DFT code, r²SCAN single point with band energies (8 atoms, 108 k-points, bands at 4 k-points): 9 s on 4 vCPUs (AMD EPYC).", "Our DFT code, r²SCAN DFPT Γ-point phonons, permittivity and Born charges with their ground state (8 atoms, 5×5×5 k-mesh, 7×7×7 k-mesh for the density and further k-points of its own for the field's response): 32 s on 16 vCPUs (AMD EPYC).", "pydefect, finite-size charge corrections, 12 runs: 2 s each on 4 vCPUs (AMD EPYC), summing to 24 s.", "Its runs, timed or not, include those on the perfect crystal, and any on an element, but not those behind its hull of competing phases."]}}